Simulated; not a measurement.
{"title": "Diffusion of Ir through NbC, by Nb vacancies", "series": ["Guests in NbC, on the Nb site", "Ir in conducting carbides, on a metal's site"], "method": "Plane-wave PAW DFT in our DFT code, in a neutral periodic cell of the ideal crystal, of fixed size, at 0 K, with no zero-point energy or spin–orbit coupling. The learned potential PET-OMat-S 1.0 proposed starting structures, and gives none of the values. r²SCAN relaxed them with quicker settings: a 2×2×2 k-mesh, a smearing of 0.2 eV, coarser grids, larger cores for a host's late metals, and plane waves that fade out around 390 eV. r²SCAN's energies are single points at those structures, on a 5×5×5 mesh (interpolated from a coarser one) with that cutoff at 570 eV and a search for lower electronic and magnetic states, and are extrapolated from a smearing of 0.1 eV to none. PBEsol, RPBE and optB86b-vdW gave single points on the coarse mesh, with spin only where r²SCAN has moments and with those structures stretched to each one's own lattice, and take r²SCAN's correction for the mesh.", "search": "The potential found 26 forms and tried 125 paths between them. r²SCAN then made 27 relaxations, screened the saddles that could matter by single points, and made 12 climbing-image elastic bands, from bent starts. No saddle's vibrations were calculated. The search allows one vacancy, within 5.8 Å of the guest, and at most one host atom on a wrong site, so it leaves out clusters of vacancies. This is diffusion through the perfect lattice, while in a real film grain boundaries are often much faster.", "definitions": "The migration barrier is the highest saddle of the lowest path found on which the guest can travel without end, over the defect's lowest form. The pair has to travel as a whole, so the vacancy must also get round the guest, or leave it and come back. A binding energy is positive where the two attract. The activation energies are the highest saddle over the lone guest on its site, with and without the cost of making the vacancy, and hold at low temperature while few guests are paired. But where a vacancy costs less than the binding energy, most guests on these sites are paired in equilibrium, so the one with equilibrium vacancies counts from the pair, and equals the migration barrier. Clusters aren't allowed for. A guest that prefers another sort of site has to pay that difference too. A removed host atom goes to a reservoir at either of two limits. Each is where the host meets that pure element (body-centred cubic Nb; diamond) or, if that comes first, where the other element's vacancies cost nothing. Each method has its own limits, which are named as in r²SCAN. These are outer bounds, which ignore antisites, the host's other compounds and any that the guest would form. A relaxation volume is by how much the defect would swell a free crystal, and directions are on the conventional cell's three axes.", "known_errors": "Against measurements, the main method's activation energies with equilibrium vacancies, taken at a pure element's chemical potential or midway between the two and not at these records' narrower limits, were 51% off on average (2.25 eV, and at worst 101% too high, for Mo in MoSi₂) for 10 cases in TiC, ZrC, NbC, NiAl, MoSi₂, TiSi₂, CoSi₂ and TiN, and 9 were too high. That misses our mark for the values. The other functionals erred alike. The cell's size and the search's limits explain a part. The rest, which wasn't tested, is probably that real samples are off stoichiometry, and diffuse by clusters of defects or along boundaries. So diffusion in a real film may be many decades faster. The barrier wasn't checked apart from the other terms. In tests, a final mesh 1.6 times as dense moved 9 barriers by 0.01 eV on average (0.4% of their size, and 0.03 eV at most), and 21 vacancies' formation energies by 0.03 eV on average (1.4% of their size, and 0.13 eV at most). Cells of twice the size moved 14 barriers by 0.09 eV on average (3.0% of their size, and 0.39 eV at most), and 12 vacancies' formation energies by 0.07 eV on average (2.3% of their size, and 0.29 eV at most). VASP in our DFT code's place moved 7 barriers by 0.01 eV on average (0.3% of their size, and 0.02 eV at most), and 4 vacancies' formation energies by 0.01 eV on average (0.3% of their size, and 0.02 eV at most). The search can miss a lower path or form. Of 53 routes that a test searched again, twice as hard and with other potentials, 4 ended with a saddle or a resting form over 0.1 eV lower, and 2 with one that much higher, by up to 23% of the barrier. Binding energies are less sure in proportion. The denser mesh moved 7 of them by 0.03 eV on average (9% of their size, and 0.06 eV at most), and the larger cells moved 10 by 0.04 eV (10%, and 0.14 eV at most).", "host": {"name": "NbC", "structure": "rock salt", "space_group": "Fm-3m (225)", "r²SCAN lattice constants, Å": [4.482, 4.482, 4.482], "r²SCAN bulk modulus, GPa": 311, "supercell": "128 sites, at least 12.68 Å from their images", "formation energy, eV per atom": {"r²SCAN": -0.69, "PBEsol": -0.63, "RPBE": -0.61, "optB86b-vdW": -0.65}, "r²SCAN mean Bader charges, e": {"Nb": 1.85, "C": -1.85}, "r²SCAN chemical potentials, in eV from the pure elements'": {"Nb-rich (where C vacancies cost nothing)": {"Nb": -1.32, "C": -0.06}, "C-rich": {"Nb": -1.38, "C": 0.0}}}, "values": {"migration barrier, eV": {"r²SCAN": 4.34, "PBEsol": 4.27, "RPBE": 3.97, "optB86b-vdW": 4.2}, "vacancy's formation energy, eV": {"against pure Nb": {"r²SCAN": 4.43, "PBEsol": 4.94, "RPBE": 4.22, "optB86b-vdW": 4.68}, "Nb-rich (where C vacancies cost nothing)": {"r²SCAN": 3.11, "optB86b-vdW": 3.5}, "C-rich": {"r²SCAN": 3.04, "optB86b-vdW": 3.38}}, "activation energy with equilibrium vacancies, eV": {"Nb-rich (where C vacancies cost nothing)": {"r²SCAN": 7.14, "optB86b-vdW": 7.44}, "C-rich": {"r²SCAN": 7.07, "optB86b-vdW": 7.32}}, "binding energy of the lowest pair, eV": {"r²SCAN": 0.31, "PBEsol": 0.26, "RPBE": 0.28, "optB86b-vdW": 0.27}, "activation energy at a fixed concentration of vacancies, eV": {"r²SCAN": 4.03, "PBEsol": 4.01, "RPBE": 3.69, "optB86b-vdW": 3.94}, "r²SCAN binding energy of a pair 5.49 Å apart, partly with the quicker settings, eV": -0.06, "the path's highest hop that moves the guest": {"in which": "the guest moves 2.55 Å", "its top over the lowest pair, eV": {"r²SCAN": 2.27, "PBEsol": 2.4, "RPBE": 2.09, "optB86b-vdW": 2.31}}, "directions": "That barrier is for travel in all three dimensions.", "agreement": "r²SCAN, PBEsol, RPBE and optB86b-vdW put the migration barrier from 3.97 to 4.34 eV, a spread of 9% of r²SCAN's value."}, "rates": {"about": "Each is log₁₀ of a rate in s⁻¹, as ν exp(−E/kT) with that functional's energy. ν is 3.8 THz, the frequency in a sine-shaped well of the limiting hop's r²SCAN height, length and mass. That leaves out the entropy and the number of equivalent hops, which can add two or more decades, and an error of 0.1 eV is 0.75 decades at 400 °C.", "one pair's passages over the highest saddle": {"100 °C": {"r²SCAN": -46.1, "PBEsol": -45.1, "RPBE": -41.1, "optB86b-vdW": -44.2}, "400 °C": {"r²SCAN": -19.9, "PBEsol": -19.4, "RPBE": -17.2, "optB86b-vdW": -18.9}, "800 °C": {"r²SCAN": -7.8, "PBEsol": -7.5, "RPBE": -6.1, "optB86b-vdW": -7.2}}}, "the lowest form, in r²SCAN": {"form": "The guest is on a site of Nb, 0.05 Å from its centre. Empty site: Nb (4.5 Å from the guest).", "guest's nearest atoms' distances, Å": {"C": [2.19, 2.22, 2.22, 2.23, 2.25, 2.25]}, "guest's Bader charge, e": 0.55, "guest's Bader volume, Å³": 14.1, "guest's moment, μB": 0.0, "relaxation volume, Å³": -4.4, "atoms around the guest (x y z from it, Å)": "C 2.19 -0.03 -0.03; C 0.04 -0.03 2.22; C 0.04 2.22 -0.03; C -2.23 -0.03 -0.03; C 0.04 -2.25 -0.02; C 0.04 -0.02 -2.25; Nb -2.20 -0.01 2.19; Nb -2.20 2.19 -0.01; Nb 0.03 2.20 2.20; Nb -2.21 -2.24 -0.03; Nb -2.21 -0.03 -2.24; Nb 0.04 -2.27 2.21; Nb 0.04 2.21 -2.27; Nb 2.34 -0.04 2.17; Nb 2.34 2.17 -0.04; Nb 0.05 -2.26 -2.26; Nb 2.35 -2.24 -0.03; Nb 2.35 -0.03 -2.24"}, "the highest saddle, in r²SCAN": {"on a hop in which": "an atom of Nb moves 3.24 Å", "guest's nearest atoms' distances, Å": {"C": [2.02, 2.15, 2.22, 2.23, 2.46]}, "guest's Bader charge, e": 0.13, "guest's Bader volume, Å³": 15.9, "guest's moment, μB": 0.0, "relaxation volume, Å³": 1.1, "atoms around the guest (x y z from it, Å)": "C 0.01 -2.01 -0.21; C 0.00 1.94 0.92; C -2.19 0.35 -0.21; C 2.19 0.35 -0.21; C 0.01 0.39 -2.43; C 0.01 2.67 -0.19; Nb 0.00 -1.99 2.09; Nb -2.25 -1.87 -0.20; Nb 2.26 -1.88 -0.22; Nb 0.00 -1.86 -2.46; Nb 2.44 0.29 1.96; Nb -2.43 0.32 1.97; Nb 0.02 1.30 2.91; Nb -2.18 0.37 -2.45; Nb 2.19 0.39 -2.45"}, "path": {"about": "Energies here are r²SCAN's with the quicker settings, over form A, which is the lowest with the final ones. These hops can be repeated without end, and each round advances the guest by 1.58 Å along [0 1 -1] on average.", "forms": {"A": {"energy, eV": 0.0, "form": "The guest is on a site of Nb, 0.05 Å from its centre. Empty site: Nb (4.5 Å from the guest)."}, "B": {"energy, eV": 2.06, "form": "The guest is on a site of Nb, 0.66 Å from its centre. Empty or shared sites: C (2.5 Å from the guest), Nb (4.7 Å from the guest). An atom of C (2.0 Å from the guest) lies off the sites, 1.47 Å from an atom of C."}, "C": {"energy, eV": 1.91, "form": "The guest is on a site of Nb, 0.52 Å from its centre. Empty or shared sites: C (2.4 Å from the guest), Nb (4.6 Å from the guest). An atom of C (1.9 Å from the guest) lies off the sites, 1.33 Å from an atom of C."}, "D": {"energy, eV": 1.32, "form": "The guest is on a site of Nb, 0.31 Å from its centre. Empty or shared sites: C (2.4 Å from the guest), Nb (3.5 Å from the guest). An atom of C (2.1 Å from the guest) lies off the sites, 1.33 Å from an atom of C."}, "E": {"energy, eV": 0.64, "form": "The guest is on a site of Nb, 0.23 Å from its centre. Empty or shared sites: C (2.4 Å from the guest), Nb (3.4 Å from the guest). An atom of C (2.8 Å from the guest) lies off the sites, 1.34 Å from an atom of C."}, "F": {"energy, eV": 0.29, "form": "The guest is on a site of Nb, 0.31 Å from its centre. Empty site: Nb (2.9 Å from the guest)."}}, "hops": [{"from": "A", "to": "B", "in which": "an atom of C moves 1.95 Å", "top, eV": 2.67}, {"from": "B", "to": "C", "in which": "an atom of C moves 0.79 Å", "top, eV": 2.25}, {"from": "C", "to": "D", "in which": "an atom of Nb moves 3.24 Å", "top, eV": 4.17}, {"from": "D", "to": "E", "in which": "an atom of C moves 0.83 Å", "top, eV": 1.53}, {"from": "E", "to": "F", "in which": "an atom of C moves 2.35 Å", "top, eV": 2.8}, {"from": "F", "to": "F", "in which": "the guest moves 2.55 Å", "top, eV": 2.23}, {"from": "F", "to": "E", "in which": "an atom of C moves 2.35 Å", "top, eV": 2.8}, {"from": "E", "to": "D", "in which": "an atom of C moves 0.83 Å", "top, eV": 1.53}, {"from": "D", "to": "C", "in which": "an atom of Nb moves 3.24 Å", "top, eV": 4.17}, {"from": "C", "to": "B", "in which": "an atom of C moves 0.79 Å", "top, eV": 2.25}, {"from": "B", "to": "A", "in which": "an atom of C moves 1.95 Å", "top, eV": 2.67}]}, "notes_on_the_results": {"doubts": ["In PBEsol and RPBE, unlike r²SCAN, this ideal crystal would gain by forming vacancies or its elements at any chemical potentials, so they have no values at the limits. In PBEsol that may come only from a slight distortion of the perfect supercell."]}, "run_times": ["r²SCAN relaxation of the perfect supercell, in our DFT code (128 atoms): 99 s on 16 vCPUs (AMD EPYC).", "r²SCAN single points at the full cutoff, on the fine mesh with a search for lower electronic states, and on the coarse mesh, in our DFT code, 6 runs (127 to 128 atoms): 39 to 50 s each on one H100.", "single points in PBEsol, RPBE, optB86b-vdW, in our DFT code, 4 runs (127 to 128 atoms): 10 to 20 s each on one H100.", "relaxations of a reference crystal or molecule in each functional, in our DFT code, 8 runs (1 to 8 atoms): 7 to 19 s each on 8 vCPUs (AMD EPYC, AMD EPYC 9755).", "a search for forms and paths with the learned potential PET-OMat-S 1.0, which only proposes structures (127 atoms): 2,672 s on 8 vCPUs (AMD EPYC).", "a stretch of the search for the lowest path, which is many r²SCAN relaxations and elastic bands, in our DFT code (127 atoms): 575 s on one H100.", "a search for single sites' forms with the learned potential PET-OMat-S 1.0, which only proposes structures, 2 runs (127 to 128 atoms): 89 to 439 s each on 4 vCPUs (AMD EPYC, Intel Xeon).", "r²SCAN relaxations of one site, in our DFT code, 2 runs (127 to 128 atoms): 225 to 807 s each on 8 vCPUs (AMD EPYC, AMD EPYC 9755)."]}